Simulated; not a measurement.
{"formula": "Cu2NiO2", "space_group": "C2/c", "property": "surface energy and band edges", "of": {"face": "(1 1 0)", "terminations": ["O, with Ni at 0.22 Å beneath it as cut", "O, with 3 Cu at 1.03 Å beneath it as cut"]}, "method": {"name": "r²SCAN+U (U = 2.4 eV on Ni) on a slab", "program": "dft"}, "notes": ["The slab's two sides differ, so its energy and stress are their means, and any pair of numbers is in the order of the terminations.", "The slab is bare and stoichiometric. A learned potential (PET-OMat) chose its cut and starting positions, from which r²SCAN+U relaxed it, with its middle held.", "The remaining notes are on the crystal's structure and ground state.", "r²SCAN binds monovalent Cu in oxides too weakly against divalent Cu and the metal, by about 0.1 eV for each Cu atom in our test against measurement. So it makes Cu₂O unstable against CuO and Cu, though the real one is stable.", "In our tests on oxides of divalent Mn or Ni, the gap in r²SCAN with a U was mostly too narrow, by up to 1.8 eV.", "r²SCAN+U can choose the wrong magnetic order, or give one to a crystal that really has none."], "caution": "Some of these results are doubtful; see the notes after them.", "structure": {"cell": {"a": 7.526, "b": 8.29, "c": 5.3, "beta": 130.69}, "sites": [["Cu", "4a", 0, 0, 0], ["Cu", "4c", 0.25, 0.25, 0], ["Ni", "4e", 0, 0.4294, 0.25], ["O", "8f", 0.1989, 0.4183, 0.7332]], "relaxed_in": "r²SCAN+U (U = 2.4 eV on Ni)", "starting_structure": "a calculated one from the Alexandria database", "slab": {"atoms": 100, "thickness_A": 23.5, "surface_cell": {"a": 5.3, "b": 10.07, "gamma": 87.8}}}, "values": {"mean_surface_energy_J_per_m2": null, "ionisation_energy_eV": null, "electron_affinity_eV": null}, "ground_state": {"method": "r²SCAN+U", "program": "dft", "energy_above_hull_meV_per_atom": 168, "magnetic_order": "antiferromagnetic"}, "notes_on_the_results": {"notes": ["The slab, or the cell that it's set against, may not have kept the crystal's state of spins and orbitals, since the slab has under a quarter of that cell's gap. So its figures are unreliable, and none is given as a value.", "The cut breaks 7.5 Ni–O (1.95 to 2.00 Å) and 3.7 Cu–O (1.85 Å) bonds per nm², besides 11.2 Cu–Cu (2.80 to 2.89 Å) contacts, for the two new faces together.", "In the slab's middle, the orbitals that have a U started from the crystal's own filling. Near its faces they went on from a thinner slab's, which had started from that too. The free atoms were slightly shaken. Some or all of the outer Ni ions ended in another filling than the crystal's. The outer ions' other fillings weren't searched, and one may lie lower.", "The remaining notes are on the crystal's structure and ground state.", "Another structure of this formula, one built by analogy with a form of Ag₂NiO₂, in space group R-3m, lies 8 meV per atom below the crystal."], "on_the_method": {"known_error": "None applies, since it gives no value."}}, "run_times": {"this_property": ["The learned potential PET-OMat, first guess at the structure, which DFT may not use (20 atoms): 12 s on 4 vCPUs (AMD EPYC).", "The learned potential PET-OMat, screening and relaxations of candidate slabs, 4 runs: from 1.9 min (at most 96 atoms, 1 face) to 4.3 min (at most 96 atoms, 9 faces) on 16 vCPUs, summing to 11 min.", "r²SCAN+U single point, 18 runs (spin-polarised): from 27 s (20 atoms, 120 k-points) to 41 min (160 atoms, 10 k-points, cell with vacuum) on 16 vCPUs (AMD EPYC), summing to 2.6 h.", "r²SCAN+U single point, 8 runs (spin-polarised, cell with vacuum): from 12 min (100 atoms, 66 k-points) to 53 min (160 atoms, 40 k-points) on 32 vCPUs (AMD EPYC), summing to 3.3 h.", "r²SCAN+U relaxation in a fixed cell, 14 runs (spin-polarised): from 73 s (20 atoms, 120 k-points, 5 steps) to 34 min (100 atoms, 8 k-points, cell with vacuum, 8 steps) on 16 vCPUs (AMD EPYC), summing to 2.2 h.", "r²SCAN+U relaxation in a fixed cell, 6 runs (spin-polarised, cell with vacuum): from 12 min (100 atoms, 28 k-points, 6 steps) to 27 min (160 atoms, 21 k-points, 7 steps) on 32 vCPUs (AMD EPYC), summing to 1.9 h.", "HSE06 single point (20 atoms, 32 k-points, spin-polarised): 78 s on 16 vCPUs (AMD EPYC).", "r²SCAN+U single point with band energies (20 atoms, 32 k-points, bands at 1 k-point, spin-polarised): 28 s on 4 vCPUs (AMD EPYC).", "r²SCAN+U single point with band energies (100 atoms, 60 k-points, bands at 22 k-points, spin-polarised, cell with vacuum): 17 min on 32 vCPUs (AMD EPYC).", "r²SCAN+U single point with band energies (20 atoms, 84 k-points, bands at 1 k-point, spin-polarised): 15 s on 16 vCPUs (AMD EPYC).", "HSE06 single point, unfinished, 2 runs (60 atoms, spin-polarised, cell with vacuum): 8.3 h (8 k-points) and 13 h (12 k-points) on 32 vCPUs (AMD EPYC).", "HSE06 single point (60 atoms, 12 k-points, spin-polarised, cell with vacuum): 13 h on 32 vCPUs (AMD EPYC).", "Together these used 1347 vCPU-hours.", "These runs were for 5 cuts of its faces together."]}}